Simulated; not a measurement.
{"formula": "Ba3IrO6", "space_group": "Fm-3m", "property": "altermagnetism and spin splitting", "method": {"name": "r²SCAN", "program": "dft", "known_error": "Its classing of a given order agreed with a second analysis for all 137 antiferromagnets in our tests, so it is as sure as the calculated order and structure."}, "notes": ["These values belong to the calculated collinear order, which may well not be the real one, and another order would have others.", "The values leave out spin–orbit coupling.", "The remaining notes are on the crystal's structure and ground state.", "The magnetic orders were compared without spin–orbit coupling, which is strong on Ir, and can change which is lowest.", "r²SCAN can choose the wrong magnetic order, or give one to a crystal that really has none."], "caution": "The crystal's structure or ground state is in some doubt; see the notes after the results.", "values": {"is_altermagnet": false, "largest_spin_moment_within_a_sphere_μB": 1.18}, "structure": {"cell": {"a": 8.804}, "sites": [["Ba", "4a", 0, 0, 0], ["Ba", "8c", 0.25, 0.25, 0.25], ["Ir", "4b", 0.5, 0.5, 0.5], ["O", "24e", 0.282, 0, 0]], "relaxed_in": "r²SCAN", "starting_structure": "a calculated one from the Open Quantum Materials Database"}, "ground_state": {"method": "r²SCAN", "program": "dft", "energy_above_hull_meV_per_atom": 47, "magnetic_order": "antiferromagnetic"}, "notes_on_the_results": {"notes": ["In the calculated order, spins are opposed in 2/3 of the Ir–Ir pairs at 6.23 Å and in none at 8.80 Å. The real crystal's pattern can be another.", "It isn't an altermagnet, since a translation takes one spin's atoms to the other's, which makes the two spins' bands the same at every k-point. None of the orders that were searched is one.", "The remaining notes are on the crystal's structure and ground state.", "The crystal lies 47 meV per atom above another structure of this formula, one from OQMD in space group C2/m.", "Without a U, the gap in r²SCAN of a compound with moments on an open d shell can be several times too narrow."]}}